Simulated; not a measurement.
{"property": "binding of a point defect to a dislocation", "host": "AlAs", "host_structure": "zinc-blende", "dislocation": "perfect 60° dislocation", "burgers_vector": "1/2⟨110⟩, 4.02 Å long", "line": "⟨110⟩", "glide_plane": "{111}", "core": "As core", "form": "glide set, with a 5/7 ring and a single period (rings as seen along the line)", "defect": "Ga in place of Al", "series": ["Substitutes for Al, and its vacancy, at the perfect 60° dislocation (As core) in AlAs, by defect", "Ga in place of Al at the dislocations of AlAs, by dislocation"], "definition": "The defect's energy in the perfect crystal less that at its best place found at the core, each over the same cell without it, so that a positive value means attraction. The defect is defined by the atoms added and removed, and may take any shape. The main value has the Fermi level at the middle of each method's own gap, and on each side the charge that HSE06 makes stable there, among those found. The cores' own bands keep their filling.", "cell": "A periodic cell of 576 atoms, 16.1 Å long along the line, has two straight dislocations of opposite sign. Each lies 20 Å from the nearest other, and the cell was strained to cancel its mean stress, except along the line. They were begun undissociated, and the cell is too small for widely split partials. The two cores are chemically unlike, and can carry opposite charges, which shifts each one's electrostatic potential. One dislocation takes the defect.", "method": "Plane-wave PAW DFT in our DFT code, at 0 K, with no vibrations or spin–orbit coupling. Every run has a cutoff of 330 eV (the middle of its fade, and below the program's default for many elements), with our DFT code's larger frozen core for As, and Gaussian smearing of 0.01 eV. r²SCAN relaxed the structures, at its own lattice. The values in HSE06 and a dielectric-dependent r²SCAN hybrid (12.1% exact exchange, which is 1/ε∞ in r²SCAN) are single points on those. Each supercell's energy follows our DFT code's search for lower electronic states, magnetic ones included. The reference is a perfect supercell of 576 atoms with the same length along the line. Forces are under 0.02 eV/Å, at the k-point (¼, ¼, ¼). Charged cells have Kumagai and Oba's correction, with r²SCAN's static permittivity (a mean of 10.3), and the two cells are aligned by the potential at the atoms farthest from the cores. A charge counts only where our own test finds its carriers bound to the defect, and not spread through the cell or along a core. A carrier that only a hybrid's own relaxation would trap is missed.", "search": "At the core the learned potential PET-MAD made 55 relaxations, from unlike sites and from random leaps. At each charge of the main search another learned potential relaxed 35 starts. DFT relaxed 27 structures: the lowest of those and some sites picked for their strain or bonding, and at other charges its own lowest and some with a bond opened. The perfect crystal was searched likewise, with 3 in DFT.", "known_errors": "This kind of calculation missed its small check against measurements. In Si, r²SCAN binds neutral O 44% and neutral B 90% more strongly than measured, and neutral Au 53% more weakly, though measurements average over sites. A weaker check of sites, mostly against images of nitride alloys, passed with 9 of 10: in eight cases in GaN, AlN and diamond (four from one experiment) r²SCAN puts the solute on the observed side of the core, as its size alone would, and in GaN it picks the dislocation that gathers more Al, but not the one that gathers more Mg. Binding energies in other hosts, and the charge levels, are unchecked. In 15 repeats, a cell with 1.8 times the atoms changed r²SCAN's binding by 0.025 eV (3%) on average, and by up to 0.08 eV (20%) for a charged dopant in GaAs. In 5, a longer line changed it by 0.016 eV (1%) on average. In 29 random cases, two searches from different seeds, one twice as wide and neither with exchanges of atoms, gave main values within 0.05 eV in 25. For a vacancy and an interstitial in SiC they differed by 0.6 and 0.7 eV (19 and 66%). In 6 cases the energy at some charge differed by over 0.1 eV, so the other charges and the levels are less sure. On 67 bindings in 14 semiconductors, r²SCAN in VASP differed by 0.024 eV (2%) on average, and at most by 0.18 eV (43%), for Cu in InP. That leaves out five in which VASP ended in another spin state, and those in which it gave no value. In 58 tests of r²SCAN, PBEsol and RPBE on small cells, these settings gave forces within 0.5% of those at 600 eV with the default cores.", "charge": {"at_the_core": 0, "in_the_perfect_crystal": 0}, "binding_energy_eV": {"r²SCAN": 0.04, "HSE06": 0.03, "dielectric-dependent r²SCAN hybrid": 0.03}, "agreement": "At least one is within 0.03 eV of zero, so the sign is unsure. They span 0.01 eV, or 30% of their mean size.", "by_charge": {"+2": {"r²SCAN at the core": "4 As at 2.38–2.49 Å, 0.0 μB, but not stable while the clean core is neutral, so the core itself may hold these carriers", "r²SCAN in the perfect crystal": "leaves holes in a band"}, "+1": {"r²SCAN at the core": "4 As at 2.39–2.48 Å, 1.0 μB, but not stable while the clean core is neutral, so the core itself may hold these carriers", "r²SCAN in the perfect crystal": "not calculated"}, "0": {"r²SCAN at the core": "4 As at 2.40–2.63 Å, 0.0 μB", "r²SCAN in the perfect crystal": "4 As at 2.46 Å, 0.0 μB", "binding_eV": {"r²SCAN": 0.04, "HSE06": 0.03}}, "−2": {"r²SCAN at the core": "changes the other dislocation's bonds, probably by passing carriers to it", "r²SCAN in the perfect crystal": "leaves electrons in a band"}}, "charge_levels": {"about": "Transitions between the charges that count, in eV above the perfect crystal's valence edge, so with no shallow, hydrogen-like ones. HSE06 has only the charges that r²SCAN makes stable, or nearly so, in or near its gap, at the core or in the crystal. The core's are given only within the window in which the clean core stays neutral, as judged by the clean array's bands and by opening or forming a bond to trap two carriers, with like trials of one. Here it's narrowed by a deeper trap, which separate runs found by relaxing a guest's charged form without the guest.", "r²SCAN": {"crystal's_gap": 1.81, "in_the_perfect_crystal": "none found", "window": [0.59, 1.35], "at_the_core": "none found", "binding_eV_with_the_Fermi_level_at_the_window's_ends": [0.06, 0.04]}, "HSE06": {"crystal's_gap": 2.09, "in_the_perfect_crystal": "none found", "window": [0.83, 1.65], "at_the_core": "none found", "binding_eV_with_the_Fermi_level_at_the_window's_ends": [0.03, 0.03]}}, "by_place": {"about": "r²SCAN's binding at each unlike place that it relaxed, with the charge 0 there and in the perfect crystal.", "columns": ["x from the core's middle (Å)", "y", "the clean site's volume (% over the crystal's)", "nearest atoms", "binding (eV)"], "rows": [[2.7, 0.7, 0.1, "4 As at 2.40–2.63 Å", 0.04], [-1.9, -2.7, -5.5, "4 As at 2.39–2.46 Å", 0.03], [1.2, -2.6, -6.2, "4 As at 2.41–2.46 Å", 0.03], [-2.2, 0.8, -3.4, "4 As at 2.42–2.55 Å", 0.01], [-8.4, 10.7, 0.1, "4 As at 2.46–2.47 Å", 0.0, "between the dislocations"], [1.0, 3.9, 9.2, "4 As at 2.48–2.62 Å", -0.03]]}, "structures_in_r²SCAN": {"about": "Of the main states. Atoms are given in Å from the guest, with z along the line, and at the core y normal to {111}. The crystal's nearest neighbours are 2.46 Å apart. A Löwdin charge depends on its basis, and suits only a comparison of the two places.", "clean_core": {"period_ang": 4.02, "in_8.03_ang_of_line": {"rings_of_3_4_5_or_7_atoms": {"5": 2, "7": 6}, "atoms_without_their_four_usual_neighbours": {"As bonded to 2 Al and 1 As": 2, "As bonded to 3 Al and 1 As": 2}}, "shortest_and_longest_bonds_ang": {"Al–As": [2.38, 2.6], "As–As": [2.46, 2.46]}, "least_and_greatest_bond_angle_deg": [81, 135]}, "at_the_core": {"ang_from_the_core's_middle": 2.8, "side": "away from the extra half-plane (stretched)", "clean_site's_Voronoi_volume_percent_over_the_crystal's": 0.1, "clean_site's_neighbours": {"As": 4}, "electron's_potential_energy_at_the_clean_site_over_the_far_atoms'_eV": 0.21, "nearest_atoms": "4 As at 2.40–2.63 Å", "ang_off_its_site": 0.04, "host_atoms_that_moved_over_0.3_bonds": 0, "Lowdin_charge_e": 0.11, "moment_added_to_the_cell_muB": 0.0, "atoms": ["Ga 0.00 0.00 0.00", "As -2.00 -0.87 0.99", "As 1.30 -0.79 -1.89", "As -0.45 2.48 -0.11", "As 1.30 -0.78 2.15", "Al -1.49 -3.26 1.05", "As -2.00 -0.88 -3.04", "Al 1.87 3.39 0.00", "Al 1.80 -3.17 -1.34", "Al 3.54 0.14 -1.77", "Al 0.01 0.01 -3.99", "Al 0.02 0.01 4.05", "Al -1.76 3.20 1.87", "Al 3.54 0.14 2.25", "As -0.38 -4.10 -0.98", "As -4.10 -0.99 -0.29", "Al -1.76 3.20 -2.15"]}, "in_the_perfect_crystal": {"nearest_atoms": "4 As at 2.46 Å", "ang_off_its_site": 0.0, "host_atoms_that_moved_over_0.3_bonds": 0, "Lowdin_charge_e": 0.12, "moment_added_to_the_cell_muB": 0.0, "relaxation_volume_from_the_cell's_pressure_ang3": -0.2, "atoms": ["Ga 0.00 0.00 0.00", "As 0.00 2.46 0.00", "As -2.32 -0.82 0.00", "As 1.16 -0.82 -2.01", "As 1.16 -0.82 2.01", "Al 2.32 3.28 0.00", "Al 3.48 0.00 -2.01", "Al 3.48 0.00 2.01", "Al 1.16 -3.28 -2.01", "Al 1.16 -3.28 2.01", "Al -1.16 3.28 2.01", "Al -3.48 0.00 2.01", "Al -2.32 -3.28 0.00", "Al -1.16 3.28 -2.01", "Al -3.48 0.00 -2.01", "Al 0.00 0.00 -4.02", "Al 0.00 0.00 4.02"]}}, "run_times": ["r²SCAN relaxation of the host alone in the dipole's cell, with a search for lower electronic states, in our DFT code (576 atoms): 31 s on one H100.", "a search of a defect's sites and shapes, with the learned potential PET-MAD, 2 runs (576 atoms): 207 to 237 s each on 16 vCPUs (AMD EPYC, AMD EPYC 9755).", "r²SCAN relaxation of the defect in the dipole's cell, with a search for lower electronic states, in our DFT code, 27 runs (576 atoms): 29 to 200 s each on one H100.", "relaxations with a learned potential, and not DFT, 7 runs (576 atoms): 4 to 12 s each on one shared H100.", "r²SCAN relaxation of the host after the guest has left, in the dipole's cell, with a search for lower electronic states, in our DFT code, 5 runs (576 atoms): 32 to 42 s each on one H100.", "HSE06 single point of the defect in the dipole's cell, with a search for lower electronic states, in our DFT code, 3 runs (576 atoms): 50 to 51 s each on one H100.", "HSE06 single point of the host alone in the dipole's cell, with a search for lower electronic states, in our DFT code (576 atoms): 49 s on one H100.", "r²SCAN relaxation of carriers that the clean core traps, in the dipole's cell, with a search for lower electronic states, in our DFT code, 8 runs (576 atoms): 31 to 216 s each on one H100.", "HSE06 single point of carriers that the clean core traps, in the dipole's cell, with a search for lower electronic states, in our DFT code, 2 runs (576 atoms): 49 to 68 s each on one H100.", "dielectric-dependent r²SCAN hybrid single point of the defect in the dipole's cell, with a search for lower electronic states, in our DFT code (576 atoms): 69 s on one H100.", "dielectric-dependent r²SCAN hybrid single point of the host alone in the dipole's cell, with a search for lower electronic states, in our DFT code (576 atoms): 70 s on one H100.", "r²SCAN relaxation of the host alone in the perfect supercell, with a search for lower electronic states, in our DFT code (576 atoms): 24 s on one H100.", "r²SCAN relaxation of the defect in the perfect supercell, with a search for lower electronic states, in our DFT code, 3 runs (576 atoms): 27 to 36 s each on one H100.", "HSE06 single point of the defect in the perfect supercell, with a search for lower electronic states, in our DFT code (576 atoms): 49 s on one H100.", "HSE06 single point of the host alone in the perfect supercell, with a search for lower electronic states, in our DFT code (576 atoms): 50 s on one H100.", "dielectric-dependent r²SCAN hybrid single point of the defect in the perfect supercell, with a search for lower electronic states, in our DFT code (576 atoms): 71 s on one H100.", "dielectric-dependent r²SCAN hybrid single point of the host alone in the perfect supercell, with a search for lower electronic states, in our DFT code (576 atoms): 72 s on one H100."]}